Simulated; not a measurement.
{"formula": "Ta9O21(PO4)", "space_group": "I-4", "property": "elastic stiffness", "method": {"name": "r²SCAN, from the stresses under strains of about 1% with the atoms relaxed, at 0 K", "program": "dft", "known_error": "In our tests of r²SCAN on semiconductors and insulators without moments, the bulk modulus was typically 6% from the measured one (167 crystals), and the shear modulus 4%, mostly too high (57)."}, "notes": ["The constants are the independent ones, in Voigt's notation, with x along a and y in the plane of a and b.", "The first three moduli are a polycrystal's, as Hill's means of Reuss's and Voigt's bounds, and they give the sound speeds and the Debye temperature. The hydrostatic bulk modulus is a single crystal's, in the limit of zero pressure. The minimum conductivity is Cahill's estimate of what vibrations alone would carry in the same solid fully disordered, at high temperature, and isn't the crystal's.", "An elastically stable crystal can still have unstable vibrations.", "The values leave out spin–orbit coupling.", "The remaining notes are on the crystal's structure and ground state.", "In a wide-gap oxide of Ti, V, Nb, Ta, Mo or W, the gap in r²SCAN is typically 0 to 15% below the measured edge of absorption, by our tests."], "structure": {"cell": {"a": 15.613, "c": 3.832}, "sites": [["Ta", "2a", 0, 0, 0], ["Ta", "8g", 0.1067, 0.2198, 0.9915], ["Ta", "8g", 0.1151, 0.6724, 0.0025], ["P", "2c", 0, 0.5, 0.25], ["O", "2b", 0, 0, 0.5], ["O", "8g", 0.0097, 0.7211, 0.9921], ["O", "8g", 0.0525, 0.4359, 0.468], ["O", "8g", 0.054, 0.1154, 0.9969], ["O", "8g", 0.1135, 0.2531, 0.4904], ["O", "8g", 0.1446, 0.6556, 0.5109], ["O", "8g", 0.1757, 0.78, 0.0175]], "relaxed_in": "r²SCAN", "starting_structure": "a calculated one from the Materials Project"}, "values": {"bulk_modulus_GPa": 198, "shear_modulus_GPa": 88.5, "young_modulus_GPa": 231, "poisson_ratio": 0.31, "elastically_stable": true, "elastic_constants_GPa": {"C11": 343, "C12": 108, "C13": 129, "C33": 371, "C44": 57.1, "C66": 158, "C16": -75.6}, "density_g_per_cm3": 7.32, "hydrostatic_bulk_modulus_GPa": 198, "bulk_modulus_bounds_GPa": [198, 199], "shear_modulus_bounds_GPa": [76.5, 100], "universal_anisotropy_index": 1.6, "bulk_over_shear_modulus": 2.24, "young_moduli_along_x_y_z_GPa": [225, 225, 296], "linear_compressibilities_along_x_y_z_per_TPa": [1.81, 1.81, 1.44], "longitudinal_sound_speed_km_per_s": 6.57, "transverse_sound_speed_km_per_s": 3.48, "mean_sound_speed_km_per_s": 3.89, "debye_temperature_K": 488, "minimum_lattice_thermal_conductivity_W_per_m_K": 1.3}, "ground_state": {"method": "r²SCAN", "program": "dft", "energy_above_hull_meV_per_atom": 0, "magnetic_order": "none"}, "run_times": {"this_property": ["r²SCAN relaxation in a fixed cell for the elastic constants, 2 runs (35 atoms, 40 k-points, 7 steps): 6 s each on one H100 GPU.", "r²SCAN relaxation in a fixed cell for the elastic constants, 3 runs (35 atoms, 40 k-points): from 90 s (3 steps) to 17 min (10 steps) on 4 vCPUs, summing to 22 min.", "Together these used 89 vCPU-minutes and 11 s of an H100."]}}